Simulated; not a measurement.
{"material": "amorphous SiO₂/largely crystalline HfO₂ with an oxide layer of 75% Li and 25% Sr", "family": "dipole layers between amorphous silica and largely crystalline hafnia", "design": {"dopant": "Sr", "codopant": "Li", "share": 75}, "added_cations_1e14_per_cm2": {"Li": 5.44, "Sr": 1.81}, "method": "Learned potentials made this structure. NEP89 quenched the two films, and PET-MAD relaxed them, and then, with every mass set to 25 u, melted the middle of the stack at 5000 K, held it at 3200 K for 4.5 ps, cooled it to 1400 K in 9 ps and then to 100 K, and relaxed it. r²SCAN at 500 eV (PAW, Γ point, dipole correction) then relaxed it for up to 12 steps, towards 0.12 eV/Å. Atoms tagged 0 stayed where the potentials put them, and those tagged 2 moved as one body. The undoped stacks' and crystalline oxides' values were calculated beforehand in the DFT code, with the same PAW files. A threshold shift is the vacuum step of a blank, which is the same stack with a layer of HfO₂, less this stack's.", "check_against_measurements": "This method missed its check: for six elements, differences between mean shifts were 0.32 V off, where 0.25 was allowed and predicting no change gives 0.44. That supports a large change's direction, and not its size. The other quantities are unchecked. No measured shift was compared for Li. Measured with Sr alone, in other stacks: the most negative of five caps of unknown dose (Kirsch et al., Applied Physics Letters, 2008), whose shifts were 0.25 to 0.6 V in size (Sivasubramani et al., VLSI Symposium 2007).", "limits": "There is no silicon channel, gate metal or fixed charge, and the layer was put at the interface by hand. The potentials have no explicit long-range electrostatics. PET-MAD's energies favour large dipoles more than r²SCAN's do, so it probably exaggerates differences between layers. The slab's free faces can set its gap. The melt's height is fixed by an assumed volume for each oxide, which the added thickness mostly repeats.", "note": "This is one small glass. Its step scatters from glass to glass by 0.6 to 1.2 V, depending on the layer, so only the mean of many is a prediction. A state's shares are as the DFT code divides it among the atoms, and another division would give other shares.", "zero_of_the_shifts": "The blank only adds HfO₂ to HfO₂, which should shift nothing, yet its vacuum step lies 0.26 ± 0.05 V from that of the stack with no layer, for an unknown cause. So the zero of these shifts is unsure by about that much, and those from the blank were mostly more negative than the measured ones.", "threshold_shift_of_all_cells_V": {"mean": -1.035, "standard_error": 0.076, "cells": 128, "mean_from_the_stack_with_no_layer": -0.77}, "r2SCAN": {"vacuum_step_hafnia_less_silica_eV": -1.203, "slab_gap_eV": 4.149, "highest_filled_state_shares": {"Si": 0.04, "O": 0.95, "Hf": 0.0, "Sr": 0.0, "Li": 0.01}, "lowest_empty_state_shares": {"Si": 0.0, "O": 0.4, "Hf": 0.59, "Sr": 0.0, "Li": 0.0}, "threshold_shift_V": -0.819, "largest_force_left_eV_per_angstrom": 0.108, "dopants": {"Li": {"effective_coordination_number": 2.7, "oxygen_bond_angstrom": 1.918, "share_of_its_oxygens_on_Si": 0.92, "share_of_its_oxygens_on_Hf": 0.31}, "Sr": {"effective_coordination_number": 4.59, "oxygen_bond_angstrom": 2.518, "share_of_its_oxygens_on_Si": 0.5, "share_of_its_oxygens_on_Hf": 0.8}}, "Si_O_Si_bridges": 38, "oxygens_on_one_Si": 20, "O_O_bonds": 0}, "structure_from_the_learned_potentials": {"cell_angstrom": [10.5, 10.5, 28.0], "elements": "Si O Si O Si O Si Si O O O Si O Si O O O Si O O O O Si O Si O O O O Si O O O O O O Si Si Si Si Si O O O O O Si O O O O O O O O O Si O O O Si Si O O O Si O Si O O Si Si O O Hf Hf O O Hf O Hf O O O O Hf Hf O Hf O Hf O O Hf O O O O O Hf O Hf O O O O Hf O O O O Hf O O Hf O O Hf Hf O O Hf O Hf Hf O Hf O O O Hf O O O Hf O O O O O O Hf Hf O O Sr Li Li O O Li Li Li Li O Sr O", "tags": "0101000011111101111111011001100100101110100001111000001000010100110100101212211221211221122211122111212111112212111122111222121212212212221212221111111111111", "positions_angstrom": [[3.743, 9.258, 7.32], [4.447, 3.22, 11.264], [0.996, 9.025, 6.478], [2.479, 2.01, 9.919], [5.669, 6.847, 7.486], [3.729, 0.395, 7.533], [1.188, 6.043, 6.159], [9.689, 3.949, 5.927], [7.676, 9.922, 12.135], [1.243, 6.638, 17.149], [8.886, 4.306, 12.269], [8.703, 0.868, 9.352], [1.59, 7.062, 9.984], [1.765, 5.499, 10.498], [6.398, 7.084, 8.911], [9.966, 8.595, 11.674], [5.262, 2.485, 13.7], [8.673, 2.304, 15.796], [0.376, 4.691, 9.974], [8.65, 9.766, 9.683], [6.432, 5.053, 12.765], [0.563, 0.134, 12.912], [3.985, 4.706, 6.28], [9.448, 1.149, 14.915], [4.027, 7.341, 15.389], [5.349, 4.508, 5.354], [6.988, 3.467, 7.188], [9.333, 1.673, 10.582], [1.137, 2.281, 14.225], [10.188, 5.199, 8.593], [9.614, 4.097, 7.555], [1.232, 10.474, 15.541], [8.946, 6.193, 8.877], [3.477, 3.138, 6.518], [1.717, 5.529, 12.099], [4.702, 2.614, 8.6], [5.338, 2.122, 12.1], [8.479, 8.995, 11.134], [3.624, 3.119, 9.845], [4.295, 1.884, 7.216], [7.392, 4.2, 11.752], [2.595, 9.152, 6.17], [4.532, 5.652, 7.53], [8.241, 4.316, 5.222], [0.747, 9.041, 8.089], [2.971, 4.657, 9.788], [1.76, 3.551, 14.997], [7.819, 7.505, 10.942], [3.875, 6.36, 14.1], [8.18, 1.117, 6.184], [0.695, 7.567, 5.812], [9.844, 1.242, 8.193], [0.072, 10.287, 5.99], [0.232, 5.026, 5.341], [1.539, 9.696, 10.52], [2.716, 5.594, 5.755], [6.854, 4.629, 6.036], [5.634, 1.477, 6.403], [7.288, 1.22, 8.594], [6.885, 2.607, 11.69], [9.772, 1.103, 6.542], [0.483, 0.809, 14.396], [5.046, 8.304, 6.983], [3.22, 8.6, 8.713], [7.186, 4.939, 10.3], [7.597, 6.409, 9.77], [6.85, 6.189, 6.546], [1.718, 8.534, 9.33], [0.929, 5.877, 7.77], [10.278, 2.436, 5.743], [0.859, 9.301, 12.016], [7.044, 1.832, 7.098], [4.021, 6.639, 16.947], [3.058, 3.043, 20.765], [5.004, 4.517, 14.018], [1.809, 6.535, 22.352], [5.912, 4.789, 22.775], [1.825, 1.389, 18.432], [5.435, 8.579, 17.5], [0.662, 4.786, 22.778], [1.81, 3.037, 22.352], [4.26, 1.4, 19.195], [8.307, 3.036, 20.766], [9.177, 5.944, 16.858], [9.429, 1.251, 19.142], [9.721, 8.285, 21.247], [7.059, 3.037, 22.352], [6.552, 6.894, 17.939], [3.042, 3.039, 18.552], [0.665, 8.286, 22.772], [4.472, 8.289, 21.247], [5.586, 10.039, 20.962], [4.229, 5.008, 19.112], [5.484, 5.022, 17.504], [0.773, 4.879, 14.979], [0.664, 1.288, 22.774], [8.306, 6.54, 20.765], [9.671, 9.552, 16.916], [9.745, 3.046, 16.877], [2.691, 6.702, 18.615], [3.105, 4.791, 22.724], [8.338, 6.353, 18.579], [0.335, 6.534, 20.962], [3.141, 3.918, 14.365], [6.832, 9.831, 17.907], [4.218, 8.258, 19.119], [8.668, 9.966, 18.497], [9.632, 4.674, 19.06], [0.337, 3.038, 20.961], [3.056, 10.036, 20.764], [4.526, 3.274, 17.174], [9.722, 4.785, 21.248], [1.79, 4.783, 18.726], [7.122, 4.425, 18.472], [2.968, 10.302, 18.676], [2.577, 8.03, 15.277], [8.356, 1.291, 22.723], [1.808, 10.036, 22.349], [1.699, 6.678, 13.787], [1.802, 8.686, 18.226], [0.102, 7.491, 14.684], [9.722, 1.288, 21.248], [5.914, 1.287, 22.777], [7.058, 6.538, 22.35], [8.499, 2.973, 18.608], [3.106, 8.287, 22.722], [0.767, 8.546, 16.299], [3.106, 1.289, 22.717], [9.242, 8.127, 19.124], [8.353, 4.788, 22.72], [4.472, 4.789, 21.248], [4.141, 10.108, 17.098], [8.357, 8.288, 22.724], [8.306, 10.039, 20.766], [0.409, 4.848, 17.206], [5.585, 3.038, 20.963], [3.056, 6.538, 20.765], [5.914, 8.29, 22.774], [1.835, 3.292, 16.62], [0.333, 10.036, 20.962], [7.732, 1.729, 17.053], [4.474, 1.287, 21.246], [7.06, 10.038, 22.353], [5.585, 6.54, 20.96], [5.339, 8.252, 15.479], [8.542, 5.538, 14.416], [3.264, 0.5, 10.747], [0.734, 1.463, 17.006], [7.863, 3.292, 14.91], [5.938, 5.175, 15.57], [10.005, 3.373, 11.197], [0.781, 1.408, 9.658], [8.26, 1.257, 12.134], [5.896, 9.751, 12.2], [1.902, 8.291, 12.656], [5.457, 1.378, 16.054], [4.87, 0.646, 11.757]]}, "structure_after_r2SCAN": {"cell_angstrom": [10.5, 10.5, 28.0], "elements": "Si O Si O Si O Si Si O O O Si O Si O O O Si O O O O Si O Si O O O O Si O O O O O O Si Si Si Si Si O O O O O Si O O O O O O O O O Si O O O Si Si O O O Si O Si O O Si Si O O Hf Hf O O Hf O Hf O O O O Hf Hf O Hf O Hf O O Hf O O O O O Hf O Hf O O O O Hf O O O O Hf O O Hf O O Hf Hf O O Hf O Hf Hf O Hf O O O Hf O O O Hf O O O O O O Hf Hf O O Sr Li Li O O Li Li Li Li O Sr O", "tags": "0101000011111101111111011001100100101110100001111000001000010100110100101212211221211221122211122111212111112212111122111222121212212212221212221111111111111", "positions_angstrom": [[3.743, 9.258, 7.32], [4.456, 3.108, 11.273], [0.996, 9.025, 6.478], [2.476, 1.967, 9.895], [5.669, 6.847, 7.486], [3.729, 0.395, 7.533], [1.188, 6.043, 6.159], [9.689, 3.949, 5.927], [7.755, 9.88, 12.124], [1.194, 6.268, 17.137], [8.885, 4.325, 12.114], [8.707, 0.85, 9.352], [1.624, 6.991, 9.961], [1.784, 5.418, 10.452], [6.398, 7.084, 8.911], [9.998, 8.432, 11.546], [5.457, 2.129, 13.514], [8.678, 2.023, 15.671], [0.396, 4.629, 9.928], [8.647, 9.739, 9.653], [6.407, 4.851, 12.712], [0.538, -0.113, 12.901], [3.985, 4.706, 6.28], [9.385, 0.736, 14.922], [3.993, 6.882, 15.359], [5.349, 4.508, 5.354], [6.988, 3.467, 7.188], [9.388, 1.616, 10.585], [1.007, 1.991, 14.25], [10.188, 5.199, 8.593], [9.614, 4.097, 7.555], [1.21, 10.133, 15.515], [8.946, 6.193, 8.877], [3.477, 3.138, 6.518], [1.72, 5.324, 12.044], [4.702, 2.614, 8.6], [5.453, 1.937, 11.887], [8.52, 8.947, 11.097], [3.629, 3.065, 9.844], [4.295, 1.884, 7.216], [7.392, 4.13, 11.626], [2.595, 9.152, 6.17], [4.532, 5.652, 7.53], [8.241, 4.316, 5.222], [0.747, 9.041, 8.089], [3.016, 4.607, 9.764], [1.826, 3.162, 14.994], [7.77, 7.493, 10.933], [3.78, 5.87, 14.098], [8.18, 1.117, 6.184], [0.695, 7.567, 5.812], [9.844, 1.242, 8.193], [0.072, 10.287, 5.99], [0.232, 5.026, 5.341], [1.59, 9.584, 10.542], [2.716, 5.594, 5.755], [6.854, 4.629, 6.036], [5.634, 1.477, 6.403], [7.288, 1.22, 8.594], [6.95, 2.527, 11.464], [9.772, 1.103, 6.542], [0.426, 0.486, 14.403], [5.046, 8.304, 6.983], [3.22, 8.6, 8.713], [7.118, 4.925, 10.221], [7.586, 6.394, 9.757], [6.85, 6.189, 6.546], [1.72, 8.475, 9.315], [0.929, 5.877, 7.77], [10.278, 2.436, 5.743], [0.886, 9.096, 11.99], [7.044, 1.832, 7.098], [3.971, 6.164, 16.888], [3.025, 2.61, 20.704], [4.994, 4.124, 13.898], [1.776, 6.102, 22.291], [5.88, 4.357, 22.714], [1.815, 0.959, 18.388], [5.446, 8.181, 17.421], [0.63, 4.353, 22.717], [1.777, 2.604, 22.29], [4.254, 0.971, 19.141], [8.274, 2.604, 20.705], [9.146, 5.529, 16.802], [9.337, 0.838, 19.055], [9.688, 7.852, 21.186], [7.026, 2.605, 22.291], [6.529, 6.474, 17.833], [3.015, 2.624, 18.508], [0.632, 7.853, 22.711], [4.439, 7.856, 21.186], [5.554, 9.606, 20.901], [4.201, 4.587, 19.058], [5.455, 4.586, 17.457], [0.993, 4.58, 14.937], [0.632, 0.855, 22.714], [8.274, 6.108, 20.704], [9.68, 9.171, 16.894], [9.74, 2.65, 16.83], [2.669, 6.29, 18.569], [3.073, 4.358, 22.663], [8.292, 5.916, 18.519], [0.302, 6.101, 20.901], [3.29, 3.215, 14.43], [6.858, 9.439, 17.778], [4.23, 7.842, 19.044], [8.658, 9.511, 18.47], [9.603, 4.243, 18.993], [0.304, 2.605, 20.9], [3.023, 9.604, 20.703], [4.514, 2.829, 17.176], [9.689, 4.353, 21.188], [1.762, 4.384, 18.687], [7.077, 4.046, 18.478], [2.985, 9.894, 18.612], [2.587, 7.658, 15.252], [8.324, 0.858, 22.662], [1.775, 9.603, 22.288], [1.654, 6.406, 13.756], [1.799, 8.294, 18.192], [0.063, 7.161, 14.674], [9.689, 0.855, 21.187], [5.881, 0.855, 22.716], [7.025, 6.105, 22.29], [8.437, 2.57, 18.51], [3.074, 7.855, 22.661], [0.777, 8.196, 16.288], [3.073, 0.856, 22.656], [9.226, 7.679, 19.071], [8.32, 4.356, 22.659], [4.439, 4.356, 21.187], [4.145, 9.688, 17.012], [8.324, 7.855, 22.663], [8.273, 9.606, 20.705], [0.401, 4.464, 17.169], [5.553, 2.605, 20.902], [3.024, 6.105, 20.704], [5.882, 7.858, 22.713], [1.819, 2.892, 16.615], [0.3, 9.604, 20.901], [7.578, 1.581, 16.842], [4.441, 0.855, 21.185], [7.027, 9.605, 22.292], [5.553, 6.107, 20.899], [5.336, 7.748, 15.42], [8.478, 5.374, 14.358], [3.282, 0.388, 10.56], [0.689, 1.112, 16.99], [8.167, 3.058, 14.637], [5.912, 4.627, 15.504], [10.074, 3.327, 11.22], [0.752, 1.43, 9.654], [8.34, 1.222, 12.186], [5.986, 9.594, 11.862], [1.879, 8.058, 12.655], [5.337, 1.012, 15.872], [4.985, 0.505, 11.391]]}, "run_times": ["melt and quench of 2 cells with the learned potential PET-MAD, 64 runs (157 atoms): 3,216 to 5,076 s each on 4 vCPUs (AMD EPYC).", "r²SCAN relaxation, 128 runs (157 atoms): 80 to 782 s each on 16 vCPUs (AMD EPYC, Intel Xeon).", "HSE06 single point, 4 runs (157 atoms): 375 to 654 s each on 16 vCPUs (AMD EPYC)."]}